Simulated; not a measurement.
{"formula": "Ru2TiSi", "space_group": "Fm-3m", "property": "surface energy and band edges", "of": {"face": "(1 1 1)", "termination": "half a plane of Ti, with Ru at 0.86 Å beneath it as cut"}, "method": {"name": "r²SCAN on a slab, with HSE06 for the band edges that are marked so", "program": "dft", "known_error": "In our tests on ten faces, ionisation energies were on average 0.4 eV off in HSE06 and 0.8 in r²SCAN, and up to 1.1 and 1.7 too low (MgO), and seven faces' affinities 0.3 and 0.4 eV off on average, and up to 0.9 and 1.2; the surface energy is untested."}, "notes": ["The band edges given are the crystal's own.", "The surface stress is rough: in our test on one face of a metal, it went from 0.8 to 1.9 N/m with the mesh and the thickness.", "The cut leaves half of one plane on each side, and a face that ends in a whole plane can have very different values.", "The cut breaks 26.0 Ru–Ti (2.58 Å), 19.5 Ru–Ru (2.98 Å), 19.5 Ti–Si (2.98 Å) and 13.0 Ru–Si (2.58 Å) bonds per nm², for the two new faces together.", "The slab is bare and stoichiometric. A learned potential (PET-OMat) chose its cut and starting positions, from which r²SCAN relaxed it, with its middle held. A reconstruction may have been missed.", "The remaining notes are on the crystal's structure and ground state.", "In an intermetallic compound, boride, carbide or silicide of a transition metal, the gap in r²SCAN can be too wide as well as too narrow."], "caution": "Some of these results are doubtful; see the notes after them.", "values": {"surface_energy_J_per_m2": 3.2, "ionisation_energy_eV": 3.0, "electron_affinity_eV": 2.89, "ionisation_energy_hse06_eV": 3.02, "electron_affinity_hse06_eV": 2.29, "work_function_eV": 3.29, "gap_at_face_eV": 0.0, "tensile_surface_stress_averaged_over_directions_N_per_m": 2.9, "outer_atoms_move_out_from_slab_middle_A": {"Ti": -0.17}}, "structure": {"cell": {"a": 5.96}, "sites": [["Ru", "8c", 0.25, 0.25, 0.25], ["Ti", "4a", 0, 0, 0], ["Si", "4b", 0.5, 0.5, 0.5]], "relaxed_in": "r²SCAN", "starting_structure": "a calculated one from the Materials Cloud three-dimensional crystals database, as copied in the data set Massive Atomic Diversity", "slab": {"atoms": 56, "thickness_A": 24.1, "surface_cell": {"a": 4.21, "b": 7.3, "gamma": 90.0}}}, "ground_state": {"method": "r²SCAN", "program": "dft", "energy_above_hull_meV_per_atom": 0, "magnetic_order": "none"}, "notes_on_the_results": {"notes": ["The face has states of its own at the Fermi level. Moments or a larger reconstruction could open a gap and lower the energy.", "In the slab's middle the Fermi level lies 0.3 eV under the crystal's gap. In a thick crystal, charge would pass between the face and the inside and bend the bands, so the ionisation energy and the affinity may be too low by about as much.", "The band edges in HSE06 rest on its gap for the crystal, of 0.73 eV. In our tests on eight semiconductors of Ru or Ir, HSE06's gaps were 0.3 eV wider than measured on average, and r²SCAN's were the nearer in six.", "HSE06 was run on a mesh that is coarse for a slab with no gap, so its band edges are less sure.", "Another cut of this face gives 3.17 J/m², as the mean of its two sides."]}, "run_times": {"this_property": ["The learned potential PET-OMat, first guess at the structure, which DFT may not use (4 atoms): 10 s on 4 vCPUs (AMD EPYC).", "The learned potential PET-OMat, screening and relaxations of candidate slabs, 3 runs (at most 128 atoms): from 26 s (1 face) to 60 s (7 faces) on 16 vCPUs (AMD EPYC), summing to 1.9 min.", "r²SCAN relaxation in a fixed cell, 15 runs (cell with vacuum): from 13 s (20 atoms, 81 k-points, 3 steps) to 82 s (56 atoms, 49 k-points, 4 steps) on 16 vCPUs (AMD EPYC), summing to 9.0 min.", "r²SCAN single point, 14 runs: from 16 s (40 atoms, 15 k-points, cell with vacuum) to 1.7 min (56 atoms, 104 k-points, cell with vacuum) on 16 vCPUs (AMD EPYC), summing to 11 min.", "r²SCAN single point, 12 runs: from 8 s (4 atoms, 588 k-points) to 55 s (28 atoms, 49 k-points, cell with vacuum) on 4 vCPUs (AMD EPYC), summing to 6.2 min.", "HSE06 single point with band energies (4 atoms, 7×7×7 k-mesh, bands at 1 k-point): 8 s on 16 vCPUs (AMD EPYC).", "r²SCAN single point with band energies (4 atoms, 7×7×7 k-mesh, bands at 1 k-point): 5 s on 4 vCPUs (AMD EPYC).", "HSE06 single point, 5 runs (cell with vacuum): from 2.2 min (20 atoms, 25 k-points) to 44 min (40 atoms, 16 k-points) on 16 vCPUs (AMD EPYC), summing to 76 min.", "Together these used 27 vCPU-hours.", "These runs were for 5 cuts of its faces together."]}}